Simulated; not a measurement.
{"title": "CH₃F breaking its C–F bond, on bare anatase TiO₂(001)", "sort": "an etchant's dissociation", "process": "chemical etching, by neutral molecules or atoms in a vacuum, with no ions, light or solvent", "equation": "the surface + CH₃F(g) → CH₃ (on 1 O) + F (on 1 Ti), with the surface's Ti91–O101 parted", "notation": "A star marks an atom that is bound to the rest of the solid, a dot a dangling bond, and (g) one molecule or atom in the gas.", "surface": "bare anatase TiO₂(001).", "molecules": ["CH₃F, fluoromethane"], "series": [{"series": "A molecule breaks one of its bonds on a bare surface (the surface: bare anatase TiO₂(001))", "what_changes": "the etchant", "here": "CH₃F"}, {"series": "A molecule breaks one of its bonds on a bare surface (the etchant: CH₃F)", "what_changes": "the surface and its site", "here": "bare anatase TiO₂(001)"}], "method": {"slab": "The slab was cut from the bulk crystal, with 4 trilayers, of which the lowest 2 are held. Its back is bare and relaxed. For this record DFT relaxed all but the 54 held atoms of the slab's 108 (Ti₃₆O₇₂), in a periodic cell of 11.33 by 11.33 Å at 90° (1.28 nm²) that is 25 Å high.", "dft": "Plane-wave PAW DFT, with a cutoff of 570 eV (around which the plane waves fade out), a 2×2 mesh of k-points shifted from Γ by 0.5 and 0.5 of a step, Gaussian smearing of 0.01 eV and a dipole correction. Each gas is one molecule in a box, at the same cutoff. Structures were converged on r²SCAN+rVV10's own forces, to 0.03 eV/Å unless a doubt says otherwise, by our optimiser, in which a learned potential only chooses the next point. Each energy is then a single point with a search for lower electronic states, magnetic ones included. The values in HSE06-D3(BJ), rev-vdW-DF2, RPBE and ωB97M-V are such single points on r²SCAN+rVV10's structures, and not those methods' own minima or saddles. RPBE has no dispersion term, so can put a state that dispersion binds, as it does a large adsorbed molecule, far too high.", "search": "Paths were searched with the potential PET-MAD (PET-MAD-S 1.6, learned from r²SCAN without spin), with D3(BJ) added. From 2 choices of reacting atoms it relaxed 112 poses with the bonds half made, tried to climb from 18 of them to saddles, and drove the bonds from 10 other starts, and found 21 paths, repeats included. One of the lowest paths was then tried in DFT. Each saddle has a negative curvature in DFT, and was followed down on both sides. A lower path, or another reaction altogether, may exist. Any barrier between the gas and the path's start wasn't searched for in DFT. Beside those counts, a second search from 40 new starts, with another learned potential, offered DFT no further path. The lowest product was sought from poses of the whole gas, and then by 646 relaxations in another learned potential, with the fragments set down at random sites or as in like cases' products. DFT relaxed 4 of the forms that those searches gave. The times that are listed leave out those searches' runs on the potentials. ", "zero_point_terms": "They are harmonic, from the vibrations of 12 atoms at and around the reacting bonds, with all the others held.", "warnings": "The optimiser's points go through the program's interface for dynamics, which can warn of a trajectory's energy whenever the search jumps to an unrelated structure. A real change of electronic state at a given structure shows against its single point, and is then listed as a doubt."}, "known_errors": ["This sort of step hasn't been checked against measurements. Where 17 saddles from the same search were set against experiments, mostly for small molecules on silicon and metals, r²SCAN+rVV10's energy from the gas was off by 0.38 eV on average (70% of their mean size), and too low in 16.", "In a random 44 steps with a whole barrier, a harder search from another seed moved that by a mean 0.04 eV (3%), and lowered no highest saddle by over 0.05 eV, but in two it found only a barrier 0.3 or 0.5 eV (5 or 48%) higher. Of eight with a partial or stray path, it lowered one by 1.05 eV (75% of those barriers' mean). Of 11 with no barrier, it gave a saddle in one. ", "Energies are electronic ones, extrapolated to no smearing, with no zero-point, thermal or entropy terms and no spin–orbit coupling. They hold for this slab and coverage, and the slab's size wasn't varied for this case.", "The usual search tries only some starts, at nearby pairs of sites, so for a dissociation it can miss a much easier route, such as an attack from another side or by a farther atom."], "doubts": ["This slab is the plain cut, which leaves out any reconstruction of the real clean face. An adsorbate can open its strained Ti–O–Ti bridges."], "reacting_bonds": {"mechanism_searched": "One C–F bond parts. The halves were drawn towards open atoms of the surface, but are free to end anywhere, or to part further.", "site_and_mechanism": "with F drawn to Ti and C to O", "bonds_to_break": ["F113–C109"], "pairs_that_the_search_drew_together": ["Ti91–F113", "O101–C109"]}, "outcome": "One saddle was found on the path. The lowest product found with no other bond of the gas parted is another form of CH₃ (on 1 O) + F (on 1 Ti). By intermediate 1, before the gas splits, the slab's own bonds have changed (Ti91–O101 parted). At the saddle O101–C109 is 2.05 Å and the angle O101–C109–F113 is 174°, so O101 attacks from behind the bond. ", "values": [{"quantity": "barrier", "definition": "The energy of the saddle less that of the adsorbed complex. The path itself starts 0.08 eV above the latter, and no barrier between those two was calculated. In the adsorbed complex the slab's own bonds have already changed (Ti91–O101 parted), so this value leaves out the way there. The lowest state found without it lies at -0.63 eV in r²SCAN+rVV10, against -0.71 eV.", "eV": {"r²SCAN+rVV10": 0.73, "HSE06-D3(BJ)": 0.83, "rev-vdW-DF2": 0.74, "RPBE": 0.9, "ωB97M-V": 0.91}, "agreement": "The slab's 4 methods with dispersion span 0.18 eV, or 25% of r²SCAN+rVV10's value.", "zero_point_term_to_add_eV": {"r²SCAN+rVV10": -0.01}}, {"quantity": "saddle's energy from the gas", "definition": "The energy of the saddle less that of the reactants apart. It's negative where the saddle lies below the gas's level.", "eV": {"r²SCAN+rVV10": 0.02, "HSE06-D3(BJ)": 0.08, "rev-vdW-DF2": 0.19, "RPBE": 0.69, "ωB97M-V": 0.15}, "agreement": "The slab's 4 methods with dispersion agree on the sign, and span 0.17 eV.", "zero_point_term_to_add_eV": {"r²SCAN+rVV10": 0.06}}, {"quantity": "reverse barrier", "definition": "The energy of the saddle less that of the path's end.", "eV": {"r²SCAN+rVV10": 2.57, "HSE06-D3(BJ)": 2.7, "rev-vdW-DF2": 2.52, "RPBE": 2.7, "ωB97M-V": 2.63}, "agreement": "The slab's 4 methods with dispersion span 0.18 eV, or 7% of r²SCAN+rVV10's value.", "zero_point_term_to_add_eV": {"r²SCAN+rVV10": -0.01}}, {"quantity": "adsorption energy", "definition": "The energy of the adsorbed complex less that of the reactants apart. It's negative where the gas binds, before it reacts. Only places near the reacting sites were searched. In the adsorbed complex the slab's own bonds have already changed (Ti91–O101 parted), so this value includes that change. The lowest state found without it lies at -0.63 eV in r²SCAN+rVV10, against -0.71 eV.", "eV": {"r²SCAN+rVV10": -0.71, "HSE06-D3(BJ)": -0.75, "rev-vdW-DF2": -0.55, "RPBE": -0.21, "ωB97M-V": -0.76}, "agreement": "The slab's 4 methods with dispersion agree on the sign, and span 0.21 eV, or 30% of r²SCAN+rVV10's value. RPBE, without dispersion, has the same sign as r²SCAN+rVV10.", "zero_point_term_to_add_eV": {"r²SCAN+rVV10": 0.07}}, {"quantity": "reaction energy", "definition": "The energy of the path's end less that of the reactants apart. It's negative where the step releases energy. The product is the minimum in which this path ends, and may not be the lowest.", "eV": {"r²SCAN+rVV10": -2.55, "HSE06-D3(BJ)": -2.62, "rev-vdW-DF2": -2.33, "RPBE": -2.01, "ωB97M-V": -2.49}, "agreement": "The slab's 4 methods with dispersion agree on the sign, and span 0.29 eV, or 11% of r²SCAN+rVV10's value. RPBE, without dispersion, has the same sign as r²SCAN+rVV10.", "zero_point_term_to_add_eV": {"r²SCAN+rVV10": 0.07}}, {"quantity": "reaction energy to the lowest product found", "definition": "The energy of the same bond's splitting, to the lowest product found, which DFT reached by another path. No path to that product is given. This case's series take this value. Its route or site: with F drawn to Ti and C to O. In it Ti91 is bonded to O100, F113, O88, O82 and O73; O101 is bonded to C109 and Ti92; C109 is bonded to H110, H112, H111 and O101; F113 is bonded to Ti91. The lowest product also has Ti91–O101 parted, which its energy includes. r²SCAN+rVV10 chose that product, and in RPBE the record's other one is lower.", "eV": {"r²SCAN+rVV10": -2.58, "HSE06-D3(BJ)": -2.64, "rev-vdW-DF2": -2.34, "RPBE": -1.95, "ωB97M-V": -2.51}, "agreement": "The slab's 4 methods with dispersion agree on the sign, and span 0.30 eV, or 12% of r²SCAN+rVV10's value. RPBE, without dispersion, has the same sign as r²SCAN+rVV10."}], "rate_constants": {"about": "log₁₀ of rates in s⁻¹ over one saddle at one site, by harmonic transition-state theory. Each takes its method's energies, and r²SCAN+rVV10's quantum vibrations of the atoms that the zero-point terms cover, with those under 50 cm⁻¹ raised to that. The spread is that of the methods with dispersion. It isn't the whole error, since tunnelling, other paths, anharmonic motion and the other atoms' entropy are left out. None is given where a barrier is too low for the theory, or from a molecule that the method binds by under 3kT. They haven't been checked against measurements, and aren't rates of growth or etching.", "tables": [{"of": "From the gas over the saddle. It's for a free site and an ideal gas at 1 Torr, and holds while adsorbed molecules mostly desorb again. None is given where they would mostly fill the site.", "rates": [{"celsius": 25, "log10_per_second": {"r²SCAN+rVV10": null, "HSE06-D3(BJ)": null, "rev-vdW-DF2": -2.7, "RPBE": -11.1, "ωB97M-V": null}}, {"celsius": 250, "log10_per_second": {"r²SCAN+rVV10": 0.9, "HSE06-D3(BJ)": 0.3, "rev-vdW-DF2": -0.7, "RPBE": -5.5, "ωB97M-V": -0.3}, "spread_in_decades": 1.6}, {"celsius": 600, "log10_per_second": {"r²SCAN+rVV10": 1.5, "HSE06-D3(BJ)": 1.1, "rev-vdW-DF2": 0.5, "RPBE": -2.4, "ωB97M-V": 0.8}, "spread_in_decades": 1.0}]}, {"of": "From the adsorbed complex over the saddle. The molecule can desorb instead, so this doesn't rank gases by how readily they react.", "rates": [{"celsius": 25, "log10_per_second": {"r²SCAN+rVV10": 0.1, "HSE06-D3(BJ)": -1.6, "rev-vdW-DF2": 0.0, "RPBE": -2.8, "ωB97M-V": -3.0}, "spread_in_decades": 3.1}, {"celsius": 250, "log10_per_second": {"r²SCAN+rVV10": 5.4, "HSE06-D3(BJ)": 4.4, "rev-vdW-DF2": 5.3, "RPBE": 3.7, "ωB97M-V": 3.6}, "spread_in_decades": 1.8}, {"celsius": 600, "log10_per_second": {"r²SCAN+rVV10": 8.2, "HSE06-D3(BJ)": 7.6, "rev-vdW-DF2": 8.1, "RPBE": null, "ωB97M-V": 7.1}, "spread_in_decades": 1.1}]}, {"of": "Backwards from the path's end over the saddle.", "rates": [{"celsius": 25, "log10_per_second": {"r²SCAN+rVV10": -31.2, "HSE06-D3(BJ)": -33.4, "rev-vdW-DF2": -30.4, "RPBE": -33.3, "ωB97M-V": -32.2}, "spread_in_decades": 3.0}, {"celsius": 250, "log10_per_second": {"r²SCAN+rVV10": -12.5, "HSE06-D3(BJ)": -13.7, "rev-vdW-DF2": -12.0, "RPBE": -13.7, "ωB97M-V": -13.1}, "spread_in_decades": 1.7}, {"celsius": 600, "log10_per_second": {"r²SCAN+rVV10": -2.5, "HSE06-D3(BJ)": -3.3, "rev-vdW-DF2": -2.3, "RPBE": -3.3, "ωB97M-V": -2.9}, "spread_in_decades": 1.0}]}]}, "notes": ["Where two minima follow each other on the path, the saddle between them wasn't located. They can differ in conformation or in bonding."], "states": {"about": "All of these are r²SCAN+rVV10's, unless a key names another method. An atom's number is its place in the cell, and a bonded neighbour is any atom within about 1.3 times the sum of the covalent radii, which at a saddle can be a mere contact. Energies count from the surface before the step, with any arriving gas far away. An imaginary wavenumber is from DFT's curvature along a direction that the optimiser's model gave, so its size is a lower limit. Stiff vibrations are the harmonic ones above 1300 cm⁻¹, of the atoms around the reacting bonds alone. A slab's gap and edges are those of the whole thin slab at its k-points, surface states and underside included, so they aren't the material's own. Those points omit Γ, so they can overstate even the slab's gap, and serve only to compare states. Where a molecule has no bound empty level, its LUMO is a state of its box. The dipole is the whole cell's, and is positive where its positive end is on top.", "in_order": [{"state": "the surface before the step", "is": "a minimum", "bonded_neighbours_Å": {"Ti91": "O100 1.74, O73 1.92, O88 1.94, O82 1.94, O101 2.19", "O101": "Ti92 1.74, Ti91 2.19"}, "bader_charges_e": {"Ti91": 2.29, "O101": -1.1}, "gap_eV": {"r²SCAN+rVV10": 2.63, "HSE06-D3(BJ)": 3.79}, "band_edges_from_the_vacuum_eV": {"r²SCAN+rVV10": {"highest_filled": -6.86, "lowest_empty": -4.22}, "HSE06-D3(BJ)": {"highest_filled": -7.54, "lowest_empty": -3.76}}, "dipole_e_Å": -0.01}, {"state": "the arriving gas", "is": "a molecule of CH₃F", "lengths_Å": {"F113–C109": 1.39}, "stiff_vibrations_per_cm": [1481, 1491, 1491, 3025, 3110, 3112], "bonded_neighbours_Å": {"C109": "H111 1.09, H112 1.09, H110 1.09, F113 1.39", "F113": "C109 1.39"}, "bader_charges_e": {"C109": 0.62, "F113": -0.67}, "homo_lumo_gap_eV": {"r²SCAN+rVV10": 8.36, "HSE06-D3(BJ)": 9.09}}, {"state": "the adsorbed complex", "is": "a minimum off the path, the lowest that was found with the gas whole, which may lie at another site", "energy_eV": -0.71, "lengths_Å": {"F113–C109": 1.44, "F113–Ti91": 2.08, "C109–Ti91": 3.19}, "stiff_vibrations_per_cm": [1459, 1464, 1483, 3063, 3179, 3204], "bonded_neighbours_Å": {"Ti91": "O100 1.73, O88 1.89, O82 1.90, O73 1.92, F113 2.08", "C109": "H111 1.08, H112 1.09, H110 1.09, F113 1.44", "F113": "C109 1.44, Ti91 2.08"}, "bader_charges_e": {"Ti91": 2.3, "C109": 0.47, "F113": -0.67, "sum over the atoms from the gas": 0.04}, "gap_eV": {"r²SCAN+rVV10": 2.64, "HSE06-D3(BJ)": 3.79}, "dipole_e_Å": 0.09, "other_bonds_since_the_reactants": "Ti91–O101 parted"}, {"state": "the path's start", "is": "a minimum", "energy_eV": -0.63, "lengths_Å": {"F113–C109": 1.43, "Ti91–F113": 2.18, "O101–C109": 2.94}}, {"state": "intermediate 1", "is": "a minimum", "energy_eV": -0.58, "lengths_Å": {"F113–C109": 1.44, "Ti91–F113": 2.13, "O101–C109": 2.73}, "other_bonds_since_the_reactants": "Ti91–O101 parted"}, {"state": "the saddle", "is": "a saddle", "energy_eV": 0.02, "lengths_Å": {"F113–C109": 1.64, "Ti91–F113": 1.99, "O101–C109": 2.05}, "imaginary_wavenumber_per_cm": 423, "stiff_vibrations_per_cm": [1357, 1410, 1423, 3096, 3272, 3298], "bonded_neighbours_Å": {"Ti91": "O100 1.72, O88 1.90, O82 1.90, O73 1.97, F113 1.99", "O101": "Ti92 1.65", "C109": "H112 1.08, H111 1.08, H110 1.08, F113 1.64", "F113": "C109 1.64, Ti91 1.99"}, "bader_charges_e": {"Ti91": 2.31, "O101": -0.92, "C109": 0.29, "F113": -0.63, "sum over the atoms from the gas": -0.03}, "gap_eV": {"r²SCAN+rVV10": 2.64, "HSE06-D3(BJ)": 3.79}, "dipole_e_Å": -0.17, "other_bonds_since_the_reactants": "Ti91–O101 parted"}, {"state": "the path's end", "is": "a minimum", "energy_eV": -2.55, "lengths_Å": {"F113–C109": 2.81, "Ti91–F113": 1.78, "O101–C109": 1.4}, "stiff_vibrations_per_cm": [1469, 1475, 1480, 3002, 3080, 3091], "bonded_neighbours_Å": {"Ti91": "O100 1.77, O82 1.93, O88 1.93, O73 2.04, F113 1.78", "O101": "C109 1.40, Ti92 1.74", "C109": "H110 1.09, H111 1.09, H112 1.09, O101 1.40", "F113": "Ti91 1.78"}, "bader_charges_e": {"Ti91": 2.34, "O101": -1.11, "C109": 0.59, "F113": -0.65, "sum over the atoms from the gas": 0.02}, "gap_eV": {"r²SCAN+rVV10": 2.63, "HSE06-D3(BJ)": 3.78}, "dipole_e_Å": 0.02, "other_bonds_since_the_reactants": "Ti91–O101 parted"}]}, "structures": {"about": "Positions in Å of the reacting groups and the atoms that hold them, with the vacuum along +z. The minima and saddles are r²SCAN+rVV10's. The slab is periodic in its plane, so two bonded atoms may be printed a cell apart.", "the path's start": "O73 11.32 1.73 11.71; O82 13.18 2.01 13.27; O88 9.47 2.01 13.28; Ti91 11.32 1.67 13.67; Ti92 11.31 5.73 13.60; O100 11.30 -0.02 14.06; O101 11.31 4.16 14.24; C109 12.74 2.75 16.38; H110 12.30 3.24 17.24; H111 13.08 3.45 15.63; H112 13.51 2.04 16.67; F113 11.70 1.96 15.79", "the saddle": "O73 11.32 1.58 11.67; O82 13.11 2.03 13.29; O88 9.53 2.03 13.29; Ti91 11.32 1.49 13.63; Ti92 11.32 6.22 13.86; O100 11.32 -0.14 14.18; O101 11.32 5.58 15.39; C109 11.32 3.54 15.59; H110 10.38 3.67 15.08; H111 12.26 3.67 15.08; H112 11.32 3.72 16.65; F113 11.32 1.90 15.58", "the path's end": "O73 11.32 1.68 11.67; O82 13.15 1.94 13.25; O88 9.48 1.94 13.25; Ti91 11.32 1.54 13.71; Ti92 11.32 6.09 13.75; O100 11.32 -0.15 14.25; O101 11.32 5.23 15.27; C109 11.33 4.90 16.63; H110 10.45 4.31 16.86; H111 12.22 4.30 16.85; H112 11.34 5.82 17.22; F113 11.32 2.47 15.23"}, "run_times": ["search for the step's paths with the learned potential PET-MAD and D3(BJ) (113 atoms): 1,800 s on 16 vCPUs (Intel Xeon).", "starts for a second search with the learned potential PET-MAD and D3(BJ) (113 atoms): 578 s on 8 vCPUs (AMD EPYC).", "searches for saddles and their ends with a learned potential, and not DFT (113 atoms): 58 s on one shared H100.", "r²SCAN+rVV10 relaxation, with the learned potential PET-MAD choosing the steps, 9 runs (108 to 113 atoms): 113 to 312 s each on 16 vCPUs (AMD EPYC, AMD EPYC 9755, Intel Xeon, Intel Xeon 6975P-C).", "r²SCAN+rVV10 single point, with a search for lower electronic states, 16 runs (108 to 113 atoms): 363 to 769 s each on 16 vCPUs (AMD EPYC, AMD EPYC 9755, Intel Xeon, Intel Xeon 6975P-C).", "r²SCAN+rVV10 relaxation of a molecule in the DFT code, with the learned potential PET-MAD choosing the steps (5 atoms): 12 s on 8 vCPUs (AMD EPYC).", "r²SCAN+rVV10 single point of a molecule in the DFT code, with a search for lower electronic states (5 atoms): 22 s on 8 vCPUs (AMD EPYC).", "r²SCAN+rVV10 search for saddles and their ends in the DFT code, with the learned potential PET-MAD choosing the steps (113 atoms): 976 s on 16 vCPUs (AMD EPYC).", "rev-vdW-DF2 single point of a molecule in the DFT code, with a search for lower electronic states (5 atoms): 15 s on 8 vCPUs (AMD EPYC).", "RPBE single point of a molecule in the DFT code, with a search for lower electronic states (5 atoms): 9 s on 8 vCPUs (AMD EPYC).", "HSE06-D3(BJ) single point of a molecule in the DFT code, with a search for lower electronic states (5 atoms): 16 s on 8 vCPUs (AMD EPYC).", "ωB97M-V single point of a molecule in the DFT code, with a search for lower electronic states (5 atoms): 39 s on 8 vCPUs (AMD EPYC).", "rev-vdW-DF2 single point, with a search for lower electronic states (108 atoms): 222 s on 16 vCPUs (Intel Xeon).", "RPBE single point, with a search for lower electronic states (108 atoms): 99 s on 16 vCPUs (Intel Xeon).", "HSE06-D3(BJ) single point, with a search for lower electronic states (108 atoms): 35 s on one H100.", "ωB97M-V single point, with a search for lower electronic states (108 atoms): 85 s on one H100.", "rev-vdW-DF2 single points on 3 structures in the DFT code, with a search for lower electronic states, 2 runs (113 atoms): 985 to 1,324 s each on 16 vCPUs (AMD EPYC 9755, Intel Xeon).", "RPBE single points on 3 structures in the DFT code, with a search for lower electronic states, 2 runs (113 atoms): 482 to 702 s each on 16 vCPUs (Intel Xeon, Intel Xeon 6975P-C).", "HSE06-D3(BJ) single points on 3 structures in the DFT code, with a search for lower electronic states, 2 runs (113 atoms): 107 to 127 s each on one H100.", "ωB97M-V single points on 3 structures in the DFT code, with a search for lower electronic states, 2 runs (113 atoms): 337 to 369 s each on one H100.", "r²SCAN+rVV10 force constants by finite differences in the DFT code, 7 runs (108 to 113 atoms): 757 to 4,448 s each on 16 vCPUs (AMD EPYC, AMD EPYC 9755, Intel Xeon, Intel Xeon 6975P-C).", "r²SCAN+rVV10 force constants by finite differences in the DFT code (5 atoms): 70 s on 8 vCPUs (AMD EPYC).", "r²SCAN+rVV10 search for a saddle and its ends in the DFT code, with the learned potential PET-MAD choosing the steps (113 atoms): 2,201 s on 16 vCPUs (AMD EPYC 9755).", "r²SCAN+rVV10 chain of points between two minima in the DFT code, with the learned potential PET-MAD choosing the steps (113 atoms): 4,339 s on 16 vCPUs (AMD EPYC 9755)."]}